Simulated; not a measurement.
{"formula": "C40H16Br2N8O2", "space_group": "C2", "property": "orbital make-up of the electronic states", "method": {"name": "r²SCAN+rVV10, with Löwdin's projections of the states", "program": "our DFT code", "known_error": "In our tests on 61 crystals, our DFT code and VASP agreed within 0.05 eV on a centre and 1 point on a share nine times in ten, but another choice of orbitals often changes a share by 10 to 60% of itself, and typically moves a centre by 0.1 eV, or by 0.3 for an early metal's d and 0.7 for a metal's p."}, "notes": ["Our DFT code projects the states on free atoms' orbitals, made orthogonal by Löwdin's method, and our own script averages over energy, so counts and shares are approximate.", "A shell's centre is the mean energy of the middle 80% of its filled states, over all its element's atoms, and its marks are the means around their 10% and 90% points. Its count includes its share of the bonds, so a formally empty shell has one too.", "Energies are from the valence-band top, and states are counted down to −12 eV. A shell may have gaps between its marks, so its centre is a mean and needn't be a level. Weight in a distant band can pull a mark far out, and the centre too.", "The shares of the highest filled and the lowest empty state are means over any states that are degenerate with them. Those within 0.3 eV can differ, since a flatter band nearby can outweigh that state.", "The rest of the states lies in shells that aren't named, such as most elements' outer s, or in no orbital, as between the atoms.", "These states are calculated without spin–orbit coupling, which would split Br 4p."], "caution": "Some of these results are doubtful; see the notes after them.", "structure": {"cell": {"a": 26.279, "b": 7.173, "c": 8.774, "beta": 100.85}, "sites": [["C", "4c", 0.0285, 0, 0.0074], ["C", "4c", 0.0417, 0.8378, 0.2622], ["C", "4c", 0.0509, 0.0845, 0.8934], ["C", "4c", 0.0615, 0.9215, 0.1389], ["C", "4c", 0.0739, 0.7793, 0.3949], ["C", "4c", 0.0873, 0.2886, 0.4325], ["C", "4c", 0.0904, 0.4132, 0.1767], ["C", "4c", 0.0929, 0.5453, 0.9235], ["C", "4c", 0.1051, 0.0782, 0.8996], ["C", "4c", 0.116, 0.3448, 0.3188], ["C", "4c", 0.1165, 0.9295, 0.1511], ["C", "4c", 0.1192, 0.4793, 0.0701], ["C", "4c", 0.1279, 0.7985, 0.4077], ["C", "4c", 0.1371, 0.0032, 0.026], ["C", "4c", 0.1494, 0.8674, 0.2885], ["C", "4c", 0.1707, 0.3381, 0.3549], ["C", "4c", 0.1739, 0.4772, 0.1076], ["C", "4c", 0.1959, 0.2659, 0.5007], ["C", "4c", 0.1993, 0.4046, 0.2487], ["C", "4c", 0.204, 0.5516, 0.0036], ["H", "4c", 0.0003, 0.821, 0.2522], ["H", "4c", 0.0373, 0.2093, 0.6948], ["H", "4c", 0.0485, 0.414, 0.1505], ["H", "4c", 0.0585, 0.7192, 0.4901], ["H", "4c", 0.121, 0.1382, 0.8051], ["H", "4c", 0.1787, 0.0041, 0.0329], ["H", "4c", 0.1911, 0.8761, 0.2978], ["H", "4c", 0.2411, 0.4035, 0.2761], ["O", "4c", 0.0193, 0.1765, 0.7794], ["N", "4c", 0.0655, 0.2484, 0.5299], ["N", "4c", 0.0709, 0.594, 0.8035], ["N", "4c", 0.2154, 0.2069, 0.6201], ["N", "4c", 0.2292, 0.6146, 0.9217], ["Br", "4c", 0.1704, 0.7211, 0.5961]], "relaxed_in": "r²SCAN+rVV10", "starting_structure": "a measured one from the Crystallography Open Database"}, "values": {"filled_shells": {"C 2p": {"electrons_per_atom": 2.6, "centre_eV": -5.65, "lower_mark_eV": -10.1, "upper_mark_eV": -2.0}, "H 1s": {"electrons_per_atom": 0.6, "centre_eV": -6.74, "lower_mark_eV": -10.7, "upper_mark_eV": -3.8}, "O 2p": {"electrons_per_atom": 4.7, "centre_eV": -5.13, "lower_mark_eV": -9.8, "upper_mark_eV": -1.7}, "N 2p": {"electrons_per_atom": 3.4, "centre_eV": -4.43, "lower_mark_eV": -5.7, "upper_mark_eV": -3.1}, "Br 4p": {"electrons_per_atom": 5.0, "centre_eV": -2.79, "lower_mark_eV": -6.0, "upper_mark_eV": -1.6}}, "shares_within_0.3_eV_of_the_valence_band_top_percent": {"C 2p": 81, "O 2p": 12, "Br 4p": 5, "N 2p": 1, "the rest": 2}, "shares_within_0.3_eV_of_the_conduction_band_bottom_percent": {"C 2p": 67, "N 2p": 30, "Br 4p": 1, "the rest": 2}, "shares_of_the_highest_filled_state_percent": {"C 2p": 82, "O 2p": 12, "Br 4p": 5, "the rest": 2}, "shares_of_the_lowest_empty_state_percent": {"C 2p": 66, "N 2p": 32, "the rest": 2}}, "ground_state": {"method": "r²SCAN+rVV10", "program": "our DFT code", "energy_above_hull_meV_per_atom": 369, "magnetic_order": "none"}, "notes_on_the_results": {"notes": ["What a shell has below the lowest energy that is counted, as in the 2s bands of N, O and F, is left out, so its count can be short. That limit may run through a band here, so the marks and centres of C 2p and H 1s may depend on it.", "The remaining notes are on the crystal's structure and ground state.", "In our tests on crystals of molecules, so narrow a gap in r²SCAN+rVV10 was typically 25 to 40% narrower than HSE06's, which may itself be too narrow."]}, "run_times": {"this_property": ["Our DFT code, r²SCAN+rVV10 single point with density of states (68 atoms, 100 k-points, 448-point k-mesh for the density of states): 14 min on 16 vCPUs (Intel Xeon)."]}}